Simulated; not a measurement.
{"film": "amorphous In–Ga–Zn oxide (In:Ga:Zn = 2:2:1)", "atoms_in_a_cell": {"In": 28, "Ga": 28, "Zn": 14, "O": 98}, "method": "Plane-wave PAW calculations in our DFT code, on periodic amorphous cells of about 72 metal atoms, which a learned potential quenched and r²SCAN relaxed. The other methods are single points there, and the nuclei are at rest. DD-PBE0 has 1/ε∞ of exact exchange, and HISS is a double range-separated hybrid. DD-RSH-CAM has Thomas and Fermi's range here, counting the d shells, which isn't fitted to ε(q) as the published method's is. In the gaps that share is 0.278 and that range 1.28 Å⁻¹, while for ε∞ DD-PBE0's share is 1.11 over r²SCAN's ε∞ of the cell. The structures are from the one k-point (¼, ¼, ¼), and the levels and masses from a 2×2×2 mesh that includes Γ. Permittivities are by perturbation theory, with the field on a shifted 2×2×2 mesh. The middle of the smooth cutoff is at 540 eV, or 510 in the hybrids and 570 in TASK, and the ageing's trials were at 330.", "film's_making": "The film is modelled by 8 cubic, periodic and stoichiometric cells of 168 atoms, with no surface and no hydrogen of their own. A learned potential cooled each from a melt, at 10 K/ps from 1,900 to 700 K, at no pressure. r²SCAN relaxed the cells to zero pressure, though a cube keeps a shear stress of about 1 GPa, and aged them: it put a vacancy (neutral, and +2) or a proton at each O, or a hydride beside each metal atom, relaxed, undid that and relaxed again, and kept any form that was over 0.04 eV lower with no O–O or metal–metal bond. A wider search can still find lower ones. A sputtered or ALD film isn't made so, and its structure may differ.", "definitions": "The gap is from the highest filled level to the lowest empty one. The former is a localised tail state, so it isn't a Tauc gap. An edge's zero is the electrostatic potential within 0.5 Å of the O nuclei, less the free atom's, as a mean. It depends on the PAW datasets, so only changes between films in one method mean anything. Those aren't band offsets, since the zero moves with O's neighbours, as a core level does. The mass is the mean of three at the conduction band's minimum, with no carriers. The ions' part is harmonic and at fixed strain, and one soft mode can raise it greatly, so a film's is its cells' median. A metal atom is bonded to each O within 2.65 Å for In, 2.4 for Ga and 2.5 for Zn. The number of atoms that a state is spread over is the inverse of the sum of their shares' squares. Bragg strength is the mean of the three largest |⟨exp(ik·r)⟩|², and crystal-like atoms are counted by Steinhardt's q₆, each for the more ordered of the cations and the anions. A cell that passed 0.35 or 25% was dropped.", "known_errors": "In one cell of InGaZnO₄, Γ alone gave gaps within 0.05 eV (1.1%) of this mesh's in r²SCAN, TASK, HSE06, PBE0, DD-RSH-CAM and G₀W₀, and finer meshes raised r²SCAN's ε∞ by 0.4%. G₀W₀'s gap there, at Γ, was 21% wider from HSE06 than from r²SCAN. Before any ageing, eight cells of InGaZnO₄ that were three times as large had mean gaps at Γ 11 ± 4% narrower in r²SCAN and 7 ± 2% in HSE06 than eight of this size (with standard errors). So the gap isn't converged in size, probably since a larger cell holds a deeper tail state. In r²SCAN those cells were 1.3 ± 0.8% denser, and their mean bonds 0.1 to 0.2% longer. For ten cells drawn at random across the films, r²SCAN in VASP (at 600 eV, with its own PAW datasets) gave gaps at Γ 1.2 to 2.7% narrower than our DFT code's, and pressures of 0.8 to 1.1 GPa, which our DFT code's stiffnesses turn into 0.8 to 1.2% more volume. With harder datasets, at 750 eV and Γ alone, one of them had −0.6 GPa.", "lab_check": "Against measured films, r²SCAN's densities of InGaZnO₄, In₂O₃ and Ga₂O₃ were 2.3% off and the peaks of six bond lengths 0.9% (root mean squares), within our bars of 5 and 2%. Ten measured gaps, of eight compositions from In:Ga:Zn 1:0:1 to Ga₂O₃, were compared with the nearest of ours. On average HSE06's were 21% too narrow, which misses our bar of 15%, r²SCAN's 56%, TASK's 25% and those of G₀W₀ on r²SCAN 6%, while HISS's were 8% too wide, DD-PBE0's 9% and DD-RSH-CAM's 34%. A measured gap is an extrapolated onset, which leaves out the tail states that set these. HSE06's changes with composition were off by 18% of the measured changes (0.14 eV), within our bar of 50%. With no bar set, for InGaZnO₄ and Ga₂O₃ the root of DD-PBE0's ε∞ was 3 to 5% under the refractive index at 620 to 980 nm, and that ε∞ with the ions' part was 1 and 10% over the static permittivity. The masses and edges weren't checked.", "cell": 8, "structure_in_r²SCAN": {"cube's_side_Å": 12.9777, "positions_Å": ["In 8.272 2.472 5.250", "In 1.167 6.433 8.656", "In 2.791 9.769 8.288", "In 6.583 0.348 7.815", "In 8.829 5.151 6.897", "In 7.274 8.658 11.231", "In 7.293 0.149 2.178", "In 12.574 1.791 8.091", "In 2.985 0.913 8.001", "In 1.708 11.921 10.315", "In 3.412 11.046 5.391", "In 12.675 10.118 0.624", "In 5.266 1.198 5.170", "In 8.734 5.883 3.553", "In 0.555 11.630 7.208", "In 10.903 5.180 0.631", "In 6.704 7.973 5.065", "In 9.574 2.485 2.387", "In 6.673 1.139 11.409", "In 5.241 3.335 8.511", "In 3.311 6.522 0.451", "In 11.754 2.054 4.698", "In 8.327 11.337 9.912", "In 3.267 6.726 3.932", "In 6.522 6.739 1.458", "In 6.019 9.764 7.812", "In 11.387 9.379 3.400", "In 8.974 2.251 9.123", "Ga 9.176 8.175 8.665", "Ga 12.317 4.548 6.238", "Ga 11.514 3.078 10.925", "Ga 0.509 6.837 1.587", "Ga 9.247 10.746 0.105", "Ga 2.341 4.034 6.387", "Ga 6.519 6.425 8.553", "Ga 11.544 7.851 11.096", "Ga 4.820 11.388 10.225", "Ga 12.655 0.420 12.608", "Ga 9.600 7.859 0.742", "Ga 6.186 11.082 0.234", "Ga 11.373 11.122 10.883", "Ga 10.340 12.590 7.936", "Ga 11.414 7.537 6.529", "Ga 3.330 9.805 12.774", "Ga 12.579 12.315 3.003", "Ga 3.131 3.297 3.352", "Ga 9.656 12.332 4.581", "Ga 0.037 3.839 2.775", "Ga 6.321 3.552 3.088", "Ga 9.569 0.664 12.344", "Ga 0.924 8.351 5.899", "Ga 4.722 9.222 2.635", "Ga 8.167 3.575 12.384", "Ga 3.283 4.054 10.679", "Ga 2.014 10.317 2.720", "Ga 0.541 5.544 11.494", "Zn 1.797 1.011 5.118", "Zn 3.839 0.227 2.650", "Zn 9.419 5.651 10.262", "Zn 6.491 11.429 4.810", "Zn 8.049 9.765 2.983", "Zn 2.134 2.425 0.528", "Zn 1.435 2.029 10.418", "Zn 5.311 4.895 5.923", "Zn 6.131 5.467 11.368", "Zn 4.061 0.138 12.598", "Zn 4.881 3.679 0.393", "Zn 9.201 9.884 5.985", "Zn 3.969 7.475 6.788", "Zn 4.149 7.852 10.226", "O 8.095 11.806 3.737", "O 4.685 10.229 1.059", "O 0.252 10.551 3.116", "O 3.308 0.990 1.040", "O 12.733 12.283 1.130", "O 10.833 7.021 12.583", "O 3.248 11.256 11.651", "O 1.918 5.225 10.302", "O 1.496 10.062 6.182", "O 10.080 8.589 7.168", "O 11.635 2.881 6.608", "O 4.638 7.455 2.079", "O 7.227 0.836 5.898", "O 11.262 1.550 12.069", "O 7.519 7.707 3.054", "O 5.998 12.883 0.467", "O 3.398 1.657 4.195", "O 4.146 9.562 6.688", "O 1.746 2.284 6.696", "O 9.514 9.219 4.187", "O 4.554 9.619 9.480", "O 7.251 9.767 6.106", "O 0.890 4.973 7.147", "O 5.142 12.114 6.009", "O 8.553 0.019 8.534", "O 12.465 5.367 1.973", "O 9.733 11.713 6.319", "O 0.034 7.758 7.459", "O 6.079 7.155 10.262", "O 12.960 3.935 4.607", "O 3.397 11.950 8.981", "O 8.791 3.151 7.182", "O 12.045 9.538 11.638", "O 2.947 4.574 4.650", "O 8.683 2.089 11.375", "O 10.530 11.916 12.406", "O 9.864 6.511 1.963", "O 12.209 4.391 12.107", "O 4.933 4.623 10.144", "O 2.167 6.406 2.260", "O 10.063 7.523 10.098", "O 4.842 1.587 7.319", "O 1.668 3.215 2.238", "O 3.117 9.114 3.598", "O 2.809 11.779 3.503", "O 7.802 9.297 9.133", "O 6.095 3.359 4.938", "O 7.159 5.004 2.409", "O 6.305 11.581 8.950", "O 5.023 6.659 5.060", "O 10.770 1.180 8.989", "O 8.007 5.163 11.507", "O 1.221 6.564 12.857", "O 10.471 11.201 9.311", "O 9.452 3.743 0.698", "O 7.526 2.143 2.986", "O 2.268 12.588 6.407", "O 10.969 11.611 3.517", "O 5.591 0.031 3.406", "O 9.857 1.203 4.412", "O 1.841 9.934 0.895", "O 6.457 2.876 12.650", "O 3.128 3.888 12.524", "O 8.118 6.414 5.462", "O 7.809 7.794 0.120", "O 12.263 8.215 4.992", "O 12.803 6.786 10.308", "O 6.519 4.839 7.623", "O 2.320 7.228 5.712", "O 12.922 3.029 9.759", "O 5.859 7.656 7.408", "O 1.136 0.555 9.018", "O 3.613 8.136 12.078", "O 8.123 12.565 11.599", "O 12.540 8.360 1.823", "O 5.224 5.695 0.094", "O 2.916 7.609 8.646", "O 10.255 9.564 1.181", "O 3.187 2.497 9.659", "O 6.017 9.754 3.762", "O 8.953 9.886 11.483", "O 4.646 3.577 2.328", "O 9.374 3.936 4.144", "O 0.965 10.502 8.945", "O 10.935 5.756 6.512", "O 8.416 6.433 8.548", "O 1.171 1.404 12.198", "O 11.663 2.580 2.574", "O 9.082 0.785 1.165", "O 0.189 0.622 4.147", "O 6.042 10.369 11.544", "O 4.928 0.180 10.917", "O 10.144 3.900 9.974", "O 6.779 2.006 9.312", "O 3.888 4.479 7.248", "O 7.742 10.788 1.205", "O 12.026 12.924 7.026", "O 12.916 12.045 11.338"]}, "network_in_r²SCAN": {"percent_of_atoms_by_their_number_of_bonds": {"In": {"4": 4, "5": 36, "6": 61}, "Ga": {"4": 89, "5": 7, "6": 4}, "Zn": {"4": 79, "5": 21}, "O": {"3": 62, "4": 38}}, "bonds'_quartiles_Å": {"In–O": [2.109, 2.152, 2.226], "Ga–O": [1.835, 1.857, 1.882], "Zn–O": [1.938, 1.967, 2.061]}, "percent_of_linked_polyhedra_that_share": {"a corner": 80, "an edge": 19, "a face": 1}, "radius_of_a_cell's_widest_void_to_the_nuclei_Å": 2.5, "Bragg_strength": 0.17, "percent_of_crystal-like_atoms": 4, "mean_Bader_charges_e": {"In": 1.95, "Ga": 1.95, "Zn": 1.31, "O": -1.3}}, "edge_states_in_HSE06": {"highest_filled": {"atoms_that_it_is_spread_over": 8, "percent_on": {"In": 1, "Ga": 1, "Zn": 14, "O": 84}}, "lowest_empty": {"atoms_that_it_is_spread_over": 148, "percent_on": {"In": 25, "Ga": 15, "Zn": 8, "O": 52}}}, "warnings_on_these_values": ["permittivities: soft_polar_mode"], "values": {"gap, in eV": {"r²SCAN": 1.27, "TASK": 2.24, "HSE06": 2.41, "HISS": 3.33, "DD-PBE0": 3.39, "DD-RSH-CAM": 4.18, "G₀W₀ on r²SCAN": 2.9}, "valence edge against a reference at the O atoms, in eV": {"r²SCAN": -10.02, "TASK": -10.49, "HSE06": -10.86, "HISS": -11.88, "DD-PBE0": -11.48, "DD-RSH-CAM": -12.3}, "conduction edge against a reference at the O atoms, in eV": {"r²SCAN": -8.74, "TASK": -8.25, "HSE06": -8.45, "HISS": -8.55, "DD-PBE0": -8.1, "DD-RSH-CAM": -8.12}, "electron's effective mass, in m₀": {"r²SCAN": 0.241, "TASK": 0.297, "HSE06": 0.264}, "optical permittivity ε∞": {"r²SCAN": 3.95, "DD-PBE0": 3.55}, "ions' part of the static permittivity": {"r²SCAN": 9.1}, "density, in g/cm³": {"r²SCAN": 5.81}, "mean In–O bond, in Å": {"r²SCAN": 2.19}, "mean Ga–O bond, in Å": {"r²SCAN": 1.867}, "mean Zn–O bond, in Å": {"r²SCAN": 2.006}, "mean number of bonds of In": {"r²SCAN": 5.57}, "mean number of bonds of Ga": {"r²SCAN": 4.14}, "mean number of bonds of Zn": {"r²SCAN": 4.21}, "mean number of bonds of O": {"r²SCAN": 3.38}}, "run_times": ["single points in r²SCAN, TASK, HSE06, HISS, DD-PBE0, DD-RSH-CAM, with the search for lower states, in our DFT code (168 atoms): 221 s on one H200.", "G₀W₀ on r²SCAN, in our DFT code (168 atoms): 45 s on one H200.", "effective masses by perturbation theory, in r²SCAN, TASK and HSE06, in our DFT code (168 atoms): 26 s on one H200.", "permittivities by perturbation theory, in r²SCAN and then DD-PBE0, in our DFT code (168 atoms): 174 s on one H200."]}